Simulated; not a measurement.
{"material": "amorphous As₂₇Ge₁₅Se₄₃Te₁₅", "nominal_atomic_percent": {"As": 27.0, "Ge": 15.0, "Se": 43.0, "Te": 15.0}, "how_its_cells_were_made": "A learned potential (a NEP) cooled 6 melts of about 100 atoms (starting temperature 1200 K) at 0.7 K/ps, under 0.3 GPa, and another, PET-MAD, annealed them. VASP, in r²SCAN+rVV10 without spin, then relaxed each glass's atoms and volume at 0 K. The melts were cooled under a load, which was chosen to bring six trial glasses near their measured densities. So fast a quench leaves more disorder than a real glass has, and the composition may really crystallise or unmix.", "cell": "Number 1 of 6. One cell's values scatter about the glass's.", "atoms_in_the_cell": {"As": 26, "Ge": 15, "Se": 42, "Te": 15}, "structure": {"method": "A learned potential's quench, last relaxed in r²SCAN+rVV10 by our DFT code.", "cubic_cell_side_angstrom": 14.486, "positions_angstrom": {"As": [[5.77, 10.79, 8.1], [1.98, 6.59, 6.92], [6.87, 8.26, 3.13], [9.54, 4.97, 13.03], [11.55, 12.42, 8.72], [7.58, 11.86, 4.62], [5.25, 0.03, 3.75], [7.69, 2.48, 9.39], [11.83, 0.23, 7.56], [7.59, 8.32, 0.72], [3.0, 3.93, 9.44], [12.95, 6.12, 2.46], [8.5, 6.03, 8.28], [10.89, 4.05, 0.44], [3.26, 12.17, 5.34], [7.39, 5.35, 1.52], [10.62, 7.18, 13.1], [1.17, 4.42, 7.75], [4.69, 5.93, 13.67], [4.87, 5.22, 1.54], [3.54, 3.93, 4.31], [11.79, 13.44, 1.78], [3.68, 9.74, 5.12], [3.89, 9.23, 7.55], [7.77, 14.31, 12.25], [13.89, 12.54, 9.62]], "Ge": [[5.2, 2.25, 7.04], [1.5, 5.88, 11.95], [10.69, 12.05, 5.58], [4.27, 14.04, 12.51], [2.04, 2.95, 6.03], [12.77, 12.07, 13.03], [14.05, 8.86, 12.32], [12.95, 7.18, 7.67], [14.31, 11.18, 0.27], [0.64, 7.29, 4.97], [10.66, 5.94, 9.39], [6.4, 11.23, 13.36], [2.58, 2.82, 13.44], [2.91, 2.18, 2.63], [2.93, 10.79, 12.61]], "Se": [[7.57, 13.97, 3.35], [0.88, 3.59, 11.96], [4.9, 1.31, 1.71], [0.81, 5.84, 3.13], [6.93, 0.84, 7.8], [14.06, 8.82, 0.19], [13.78, 6.67, 11.54], [1.57, 9.5, 11.21], [9.75, 11.09, 3.65], [11.0, 4.4, 11.17], [11.37, 8.23, 9.08], [4.89, 9.45, 12.86], [0.6, 7.9, 8.35], [12.3, 4.92, 8.0], [13.5, 11.83, 2.4], [5.71, 3.06, 4.86], [3.14, 1.11, 7.09], [3.2, 6.17, 10.3], [12.25, 10.93, 6.97], [4.73, 3.62, 12.87], [12.78, 7.66, 5.34], [5.78, 0.88, 11.29], [11.72, 14.16, 5.21], [1.3, 9.57, 4.67], [2.25, 0.51, 13.26], [8.66, 12.44, 6.76], [13.41, 13.85, 11.6], [2.16, 11.68, 0.2], [13.12, 5.18, 0.31], [10.81, 12.47, 14.3], [5.36, 13.09, 14.38], [12.24, 10.24, 11.59], [1.67, 3.44, 1.04], [3.49, 12.43, 10.98], [7.57, 10.72, 0.87], [7.69, 11.99, 11.5], [2.4, 6.67, 13.98], [4.17, 12.4, 3.11], [5.08, 4.29, 8.26], [7.7, 6.11, 3.75], [5.22, 12.67, 6.68], [8.72, 3.72, 7.63]], "Te": [[8.69, 8.3, 11.58], [7.6, 9.36, 6.88], [5.61, 7.36, 6.87], [10.16, 8.04, 1.04], [11.31, 4.68, 4.14], [1.4, 0.23, 3.5], [9.44, 0.72, 10.39], [13.36, 0.88, 0.82], [7.13, 6.3, 10.52], [14.39, 0.16, 8.1], [9.9, 2.38, 3.66], [8.21, 2.83, 1.52], [4.4, 7.59, 2.55], [14.4, 2.19, 4.74], [11.42, 1.84, 13.61]]}}, "density": {"method": "The volume that VASP's r²SCAN+rVV10 gave after the learned potential's quench.", "known_error": "It was about 4% under the measured density in 32 chalcogenide glasses and films.", "g_per_cm3": 4.52}, "thermal_conductivity": {"method": "Calculated by the harmonic theory of Allen and Feldman, in r²SCAN+rVV10 without spin, by our plane-wave PAW DFT code. That relaxed the cell's atoms again at its volume, to 0.003 eV/Å, and found its force constants by perturbation theory, at 300 eV and Γ. They were interpolated to 4×4×4 wavevectors, with the long-ranged forces of the Born charges. A mode's diffusivity sums its couplings to the others by the heat flux, and we gave that sum's delta function a Gaussian's standard deviation of 0.39 meV, which is four spacings of the lower half of the modes. The modes have Bose–Einstein statistics, and the structure is frozen at every temperature. Anharmonicity, the long free paths of sound waves, any electrons' heat and a film's interfaces are left out.", "known_error": "It usually reads low, and it failed its check on changes. For about 35 chalcogenide glasses and films at room temperature, it gave a median of about 0.75 of the measured value, and 0.6 to 1.15 for eight in ten. Most bulk selenides read about 0.7, as did Ge₂Sb₂Te₅, the best-measured film, while one laboratory's films and two Te-rich glasses mostly read high. It followed the changes among bulk Ge–Ga–Se glasses, but among like tellurides it did worse than assuming none. Other temperatures are unchecked, and many such glasses soften or crystallise below 600 K.", "at_300_k_w_per_m_k": 0.121, "along_x_y_and_z_at_300_k_w_per_m_k": [0.115, 0.14, 0.11], "by_temperature_w_per_m_k": {"100 K": 0.11, "150 K": 0.116, "200 K": 0.119, "250 K": 0.121, "300 K": 0.121, "400 K": 0.122, "500 K": 0.123, "600 K": 0.123}}, "dielectric_response": {"method": "Perturbation theory in r²SCAN+rVV10 by our DFT code, on one shifted k-point, with the ions' part from the harmonic modes at Γ. One soft mode can dominate that part in a cell.", "known_error": "These weren't checked against measurements, and defect levels in a quenched cell's gap can inflate them. In 99 chalcogenide cells the electronic constant was a median 6% above that of a method in VASP, and the static one 9%.", "electronic_dielectric_constant": 7.98, "static_dielectric_constant": 10.1, "mean_born_charges_e": {"As": 0.93, "Ge": 2.33, "Se": -1.3, "Te": -0.3}}, "run_times": ["r²SCAN+rVV10 relaxation, perturbation theory with a field and Allen–Feldman sums in our DFT code (98 atoms): 1,128 s on 16 vCPUs (AMD EPYC)."]}